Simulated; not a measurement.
{"formula": "La3Zn3Ge2SbO14", "space_group": "P321", "property": "surface energy and band edges", "of": {"face": "(1 1 -2 1)", "terminations": ["2 O, with Zn at 0.41 Å beneath it as cut", "O, with O at 0.34 Å and GeO2 at 0.80 Å beneath it as cut"]}, "method": {"name": "r²SCAN on a slab", "program": "dft"}, "notes": ["The cut parts a slightly buckled plane of atoms, and a face that ends in the whole plane can have very different values.", "The cut breaks 8.3 La–O (2.38 to 2.93 Å), 3.1 Zn–O (1.91 to 2.00 Å), 1.0 Ge–O (1.76 Å) and 1.0 Sb–O (1.99 Å) bonds per nm², for the two new faces together.", "The slab's two sides differ, so its energy and stress are their means, and any pair of numbers is in the order of the terminations.", "The slab is bare and stoichiometric. A learned potential (PET-OMat) chose its cut.", "The values leave out spin–orbit coupling.", "The remaining notes are on the crystal's structure and ground state.", "The gap in r²SCAN is typically 20 to 30% too narrow, by our tests."], "caution": "Some of these results are doubtful; see the notes after them.", "structure": {"cell": {"a": 8.328, "c": 5.238}, "sites": [["La", "3e", 0.4213, 0, 0], ["Zn", "3f", 0.7633, 0, 0.5], ["Ge", "2d", "1/3", "2/3", 0.5502], ["Sb", "1a", 0, 0, 0], ["O", "2d", "1/3", "2/3", 0.2169], ["O", "6g", 0.0837, 0.2238, 0.2192], ["O", "6g", 0.1516, 0.6811, 0.6994]], "relaxed_in": "r²SCAN", "starting_structure": "a measured one from the Crystallography Open Database", "slab": {"atoms": 138, "thickness_A": 19.6, "surface_cell": {"a": 9.84, "b": 9.84, "gamma": 85.7}}}, "values": {"mean_surface_energy_J_per_m2": null, "ionisation_energy_eV": null, "electron_affinity_eV": null}, "ground_state": {"method": "r²SCAN", "program": "dft", "energy_above_hull_meV_per_atom": 3, "magnetic_order": "none"}, "notes_on_the_results": {"notes": ["As cut, the slab has an electric field inside, from a polar cut or from charge that passes between its sides, and it wasn't relaxed. Another termination of this face needn't have one. Such a field tilts a slab's levels, and makes its energy depend on its thickness. So its figures are unreliable, and none is given as a value.", "The remaining notes are on the crystal's structure and ground state.", "The crystal's relaxation began in space group C2 with 23 atoms in the primitive cell, and ended within 0.03 Å of the higher symmetry of space group P321."], "on_the_method": {"known_error": "None applies, since it gives no value."}}, "run_times": {"this_property": ["The learned potential PET-OMat, first guess at the structure, which DFT may not use (23 atoms): 10 s on 4 vCPUs (Intel Xeon).", "The learned potential PET-OMat, screening and relaxations of candidate slabs, 5 runs (at most 128 atoms): from 1.9 min (1 face) to 9.6 min (13 faces) on 16 vCPUs, summing to 21 min.", "r²SCAN relaxation in a fixed cell, 4 runs (cell with vacuum): from 38 s (46 atoms, 8 k-points, 7 steps) to 1.9 min (115 atoms, 4 k-points, 9 steps) on 16 vCPUs (AMD EPYC), summing to 4.3 min.", "r²SCAN single point, 20 runs: from 15 s (46 atoms, 6 k-points, cell with vacuum) to 13 min (138 atoms, 35 k-points, cell with vacuum) on 16 vCPUs, summing to 64 min.", "r²SCAN single point, 5 runs (23 atoms): from 25 s (54 k-points) to 47 s (72 k-points) on 4 vCPUs (AMD EPYC), summing to 3.1 min.", "r²SCAN single point with band energies, 2 runs (cell with vacuum): 96 s (69 atoms, 12 k-points, bands at 29 k-points) and 5.1 min (115 atoms, 9 k-points, bands at 17 k-points) on 16 vCPUs (AMD EPYC).", "r²SCAN single point with band energies, 2 runs (23 atoms, bands at 1 k-point): 18 s (32 k-points) and 20 s (30 k-points) on 4 vCPUs (AMD EPYC).", "HSE06 single point with band energies (23 atoms, 32 k-points, bands at 3 k-points): 63 s on 16 vCPUs (AMD EPYC).", "HSE06 single point, 2 runs (cell with vacuum): 74 s (46 atoms, 6 k-points) and 1.8 min (69 atoms, 4 k-points) on 16 vCPUs (AMD EPYC).", "Together these used 27 vCPU-hours.", "These runs were for 7 cuts of its faces together."]}}